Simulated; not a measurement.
{"formula": "LaTaO4", "space_group": "P2_1/c", "property": "refractive index and optical absorption", "method": {"name": "r²SCAN by independent particles, moved to HSE06's gap, without excitons, local fields, phonons or spin–orbit coupling", "program": "dft", "known_error": "In our tests on 54 crystals with direct gaps over 1.2 eV, it missed the refractive index measured below the gap by 3% on average, while Abbe numbers were about a quarter too high, and absorption near the edge was often only half the measured."}, "notes": ["r²SCAN misplaces the f levels of La, so the transitions from or to them are unreliable.", "The onsets share the error of HSE06's gap. In our tests on 35 oxides of early transition metals to which it gave over 4 eV, HSE06's gap was always wider than the measured one, mostly an edge of absorption, by 1.0 eV on average.", "Coordinates of k are in the reciprocal axes of the conventional cell.", "The remaining notes are on the crystal's structure and ground state.", "A crystal with this formula and space group has been made, but this one began from another, predicted structure, and needn't have the same arrangement of atoms.", "In a wide-gap oxide of Ti, V, Nb, Ta, Mo or W, the gap in r²SCAN is typically 0 to 15% below the measured edge of absorption, by our tests."], "caution": "The crystal's structure or ground state is in some doubt; see the notes after the results.", "values": {"refractive_index_at_long_wavelengths": 2.09, "electronic_permittivity": 4.38, "refractive_index_at_589_nm": 2.14, "refractive_index_at_589_nm_by_polarisation": {"at 35° from c": 2.09, "along b": 2.13, "at 50° from a": 2.21}, "birefringence_at_long_wavelengths": 0.12, "birefringence_at_589_nm": 0.124, "abbe_number": 31, "onset_of_direct_absorption_at_1_per_μm_eV": 4.78, "onset_above_band_gap_eV": 0.49, "onset_of_direct_absorption_at_10_per_μm_eV": 5.26, "direct_absorption_at_589_nm_per_μm": 0, "efficiency_of_an_ideal_solar_cell_0.5_μm_thick_by_direct_absorption_percent": 0.0}, "measured": ["Measured on LaTaO4 (monoclinic P21/c): electronic permittivity 4.63 (ceramic, 300 K, infrared reflectivity fit)."], "structure": {"cell": {"a": 5.831, "b": 5.217, "c": 5.747, "beta": 104.73}, "sites": [["La", "2a", 0, 0, 0], ["Ta", "2d", 0.5, 0, 0.5], ["O", "4e", 0.1806, 0.1347, 0.3989], ["O", "4e", 0.3918, 0.7428, 0.7184]], "relaxed_in": "r²SCAN", "starting_structure": "a calculated one from the Alexandria database"}, "ground_state": {"method": "r²SCAN", "program": "dft", "energy_above_hull_meV_per_atom": 110, "magnetic_order": "none"}, "notes_on_the_results": {"notes": ["Every transition is moved up by 1.02 eV, which makes the least direct gap 4.32 eV, as in HSE06. The band gap in HSE06 is 4.28 eV, and without phonons nothing is absorbed between the two.", "The transition across r²SCAN's least direct gap, at the zone-boundary point k = (0.5, 0, 0), is forbidden or nearly so: its Kane energy 2|p|²/m is under 0.01 eV. The first transition at that point whose mean Kane energy is 1 eV or more lies 0.64 eV higher.", "Direct absorption that is under 1 per μm, but can still matter in a thick piece, begins at the least direct gap of 4.32 eV.", "Some polarisation reaches 1 per μm at 4.76 eV, and at 5.15 eV all of them do, a spread of 0.39 eV. The first polarisation lies nearly perpendicular to the ab plane and the last nearly perpendicular to the bc plane, 75° apart.", "Up to 11 eV, the mean ε₂, smoothed by 0.1 eV, has a peak of 7.9 at 6.6 eV.", "The remaining notes are on the crystal's structure and ground state.", "The crystal lies 110 meV per atom above another structure of this formula, a measured one (COD 1528966) in space group P2_1/c too but with its atoms arranged differently."]}, "run_times": {"this_property": ["HSE06 single point with band energies (12 atoms, 30 k-points, bands at 5 k-points): 11 s on 16 vCPUs (AMD EPYC).", "r²SCAN single point with independent-particle optics (12 atoms, 90 k-points, 119 bands, k·p interpolation between the k-points): 62 s on 4 vCPUs (AMD EPYC).", "r²SCAN single point with independent-particle optics (12 atoms, 90 k-points, 1 k-point for the optics, 54 empty bands): 19 s on 4 vCPUs (AMD EPYC).", "Together these used 8.3 vCPU-minutes."]}}